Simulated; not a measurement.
{"formula": "Ca7SBr12", "space_group": "R-3", "property": "effective masses", "method": {"name": "r²SCAN+rVV10 without spin–orbit coupling or phonons, as the bare bands' conductivity masses, averaged over each edge's carriers at 300 K", "program": "The DFT code and BoltzTraP2 26.3.1", "known_error": "We have no test on bands as narrow as its holes', whose masses depend strongly on the functional, and whose real carriers often hop as small polarons, while in our tests the electrons' masses of 12 semiconductors were 8% off HSE06's."}, "notes": ["A carrier's mass is the harmonic mean over directions.", "The distance to the next band is the least at one k-point, among the states within 0.1 eV of the edge.", "Spin–orbit coupling splits a degenerate valence top, and can make the holes' density-of-states mass lighter.", "Coordinates of k are in the reciprocal axes of the conventional cell.", "The remaining notes are on the crystal's structure and ground state.", "The gap of a halide in r²SCAN+rVV10 is typically 25 to 35% too narrow, by our tests."], "values": {"electron_mass_mₑ": 0.83, "electron_masses_by_direction_mₑ": {"in the ab plane": 0.78, "along c": 0.94}, "electron_density_of_states_mass_mₑ": 2.0, "effective_density_of_conduction_states_at_300_K_per_cm3": 7.3e+19, "conduction_bottom_at": "zone-boundary point k = (0.5, 0.5, 0)", "distance_to_the_next_conduction_band_eV": 0.28, "hole_mass_mₑ": 3.3, "hole_masses_by_direction_mₑ": {"in the ab plane": 2.9, "along c": 4.2}, "hole_density_of_states_mass_mₑ": 4.3, "effective_density_of_valence_states_at_300_K_per_cm3": 2.2e+20, "valence_top_at": "Γ", "distance_to_the_next_valence_band_eV": 0.0}, "structure": {"cell": {"a": 14.726, "c": 10.184}, "sites": [["Ca", "3a", 0, 0, 0], ["Ca", "18f", 0.0454, 0.179, 0.3355], ["S", "3b", 0, 0, 0.5], ["Br", "18f", 0.0267, 0.5867, 0.1608], ["Br", "18f", 0.046, 0.1742, 0.8296]], "relaxed_in": "r²SCAN+rVV10", "starting_structure": "a calculated one from the Alexandria database"}, "ground_state": {"method": "r²SCAN+rVV10", "program": "dft", "energy_above_hull_meV_per_atom": 24, "magnetic_order": "none"}, "notes_on_the_results": {"notes": ["Two bands meet at the valence top, to within 5 meV."]}, "run_times": {"this_property": ["r²SCAN+rVV10 single point with band energies, 6 runs (20 atoms, 3×3×3 k-mesh): from 9 s (bands at 19 k-points) to 35 s (bands at 320 k-points) on 16 vCPUs, summing to 2.3 min.", "BoltzTraP2, band interpolation and Boltzmann transport (20 atoms, 12 bands, 668 irreducible k-points): 13 s on 4 vCPUs (Intel Xeon).", "Together these used 37 vCPU-minutes."]}}